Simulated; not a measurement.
{"formula": "CaYbAsBr", "space_group": "R3m", "property": "relaxed structure and formation energy", "method": {"name": "r²SCAN+rVV10", "program": "our DFT code", "known_error": "On compounds with a large volume per atom in our tests, it missed measured formation enthalpies by 0.06 eV per atom and volumes by 1.7% on average. Its competing phases and elements may have used any of our builds. Put on one zero, their energies agreed within 0.13 meV per atom in nine of ten, but about one magnetic run in fifty ended in another state."}, "notes": ["A learned potential took the relaxation's first steps, and DFT finished it. No distortion of lower symmetry was looked for, except any that an order of spins or orbitals brings, so the crystal may be unstable against one.", "The hull is built from a list of measured and predicted phases of these elements, in the same method. Most of those were relaxed by a learned potential and then loosely by DFT, which in a few left the potential's cell as it was.", "Our list of phases has no other structure of this formula, so none was compared.", "r²SCAN binds trivalent Yb too weakly, by about 0.6 eV for each Yb atom beyond its usual error, and divalent YbCl₂ by 0.4, in our tests against measurement."], "caution": "Some of these results are doubtful; see the notes after them.", "values": {"formation_energy_eV_per_atom": -1.765, "energy_above_hull_meV_per_atom": 29, "cohesive_energy_eV_per_atom": 4.02, "band_gap_eV": 0.0, "states_at_fermi_level_per_eV_per_atom": 0.37, "unenhanced_sommerfeld_coefficient_mJ_per_K2_per_mol_of_atoms": 0.88, "density_g_per_cm3": 5.7, "volume_Å3_per_atom": 26.81, "magnetic_order": "none", "formation_energy_with_spin_orbit_eV_per_atom": -1.75, "band_gap_with_spin_orbit_eV": 0.0, "states_at_fermi_level_with_spin_orbit_per_eV_per_atom": null, "dimensions_of_bonding": 3, "is_polar": true, "nearest_neighbours_Å": {"Yb–As": 2.84, "Ca–As": 2.88, "Yb–Br": 3.12}, "neighbours": {"Ca": "3 As at 2.88 Å and 3 Br at 3.16 Å [CaAs₃Br₃ octahedron, angles 84 to 95°]", "Yb": "3 As at 2.84 Å and 3 Br at 3.12 Å [YbAs₃Br₃ octahedron, angles 85 to 96°]", "As": "3 Yb at 2.84 Å and 3 Ca at 2.88 Å", "Br": "3 Yb at 3.12 Å and 3 Ca at 3.16 Å"}, "shortest_distances_of_other_pairs_Å": {"Ca–Yb": 3.84}, "lowest_mixture_of_other_formulas": [{"formula": "Ca3AsBr3", "space_group": "I4_132", "share_of_atoms": 0.583, "formation_energy_eV_per_atom": -2.05, "structure_is_by_analogy": true}, {"formula": "Yb4As3", "space_group": "I-43d", "share_of_atoms": 0.389, "formation_energy_eV_per_atom": -1.538, "structure_is_from": "the Materials Project"}, {"formula": "Yb", "space_group": "Im-3m", "share_of_atoms": 0.028, "formation_energy_eV_per_atom": -0.03, "lies_below_the_elements_reference": true, "structure_is_from": "the Materials Project"}], "energy_above_that_mixture_meV_per_atom": 29}, "structure": {"cell": {"a": 4.239, "c": 20.674}, "sites": [["Ca", "3a", 0, 0, 0], ["Yb", "3a", 0, 0, 0.4764], ["As", "3a", 0, 0, 0.7396], ["Br", "3a", 0, 0, 0.237]], "relaxed_in": "r²SCAN+rVV10", "before_relaxation": {"source": "a calculated one from the Open Quantum Materials Database", "space_group": "R3m", "cell": {"a": 4.3, "c": 21.099}, "sites": [["Ca", "3a", 0, 0, 0], ["Yb", "3a", 0, 0, 0.4732], ["As", "3a", 0, 0, 0.7366], ["Br", "3a", 0, 0, 0.235]]}}, "notes_on_the_results": {"notes": ["The values with spin–orbit coupling rest on a further run, with no atom moved. All the others leave it out. In our tests on six compounds, our DFT code and VASP differed by 0.01 eV per atom on average in the coupling's effect on the formation energy. The states vary steeply with energy near the Fermi level, so their average can be far from the density at that level itself.", "The states at the Fermi level are averaged over about 0.1 eV. Its bands overlap so little that this average may be what gives it most of them, so they and the Sommerfeld coefficient are only rough.", "Through its 3 As and 3 Br, Ca shares edges with 6 Ca and 6 Yb, and corners with 6 Yb. Through its 3 As and 3 Br, Yb shares edges with 6 Ca and 6 Yb, and corners with 6 Ca.", "The formation energy is relative to fcc Ca, fcc Yb, grey As and solid Br₂.", "No moments survive from a start with parallel spins.", "It has no gap, as the valence and conduction bands overlap, by at least 0.03 eV. r²SCAN puts ytterbium's filled 4f states too high, which often closes a gap. In that functional the crystal's electrons nearly fill whole bands, so the real one may well be a semiconductor."]}, "run_times": {"relaxation_and_ground_state": ["The learned potential PET-MAD, first guess at the structure, which DFT may not use (4 atoms): 12 s on 4 vCPUs (AMD EPYC).", "Our DFT code, r²SCAN+rVV10 single point, 2 runs (4 atoms): 5 s (108 k-points, spin-polarised) and 8 s (338 k-points, light settings) on 4 vCPUs.", "Our DFT code, r²SCAN+rVV10 relaxation (4 atoms, 392 k-points, 6 steps): 28 s on 4 vCPUs (Intel Xeon).", "Our DFT code, r²SCAN+rVV10 relaxation (4 atoms, 2,048 k-points, 3 steps): 10 s on 16 vCPUs (AMD EPYC).", "Our DFT code, r²SCAN+rVV10 single point (4 atoms, 338 k-points, spin-polarised, light settings): 22 s on 4 vCPUs (Intel Xeon).", "Our DFT code, r²SCAN+rVV10 single point with band energies (4 atoms, 500 k-points, bands at 213 k-points): 10 s on 4 vCPUs (AMD EPYC).", "Our DFT code, r²SCAN+rVV10 single point with density of states (4 atoms, 1,372 k-points): 14 s on 4 vCPUs (AMD EPYC).", "Our DFT code, r²SCAN+rVV10+SOC single point with density of states (4 atoms, 1,372 k-points): 30 s on 16 vCPUs (Intel Xeon).", "Together these used 17 vCPU-minutes."]}}